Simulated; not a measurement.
{"property": "formation energy and charge levels of a defect in a 2D semiconductor or insulator", "host": "monolayer MoS₂ (2H) under 4% biaxial tension", "formula": "MoS2", "defect": "Hf on a site of Mo", "symbol": "Hf_Mo", "series": ["Atoms on a site of Mo, in monolayer MoS₂ under 4% biaxial tension, with what is put in changing", "Hf_Mo in monolayer MoS₂, with the biaxial strain changing"], "method": "Plane-wave PAW DFT in our DFT code, on a free-standing monolayer that repeats only in its plane, with no symmetry and no vibrations. r²SCAN+rVV10 made 56 rough relaxations in a cell of 48 sites at one k-point, from different sites, remade bonds, random moves and net spins, and from the lowest neutral shapes among 120 relaxations in a learned potential. The search had no starts from the learned potential PET-MAD. In 3,051 other cases its starts gave a neutral form over 0.1 eV (4% of a typical gap) below the other first starts' in 1.0%, and such a form of another defect in 2.4%. That test covered only neutral states. r²SCAN+rVV10 relaxed the lowest few at each charge in the main cell of 108 sites at Γ, and HSE06, which has no dispersion here, relaxed the lowest few of those, and each charge's shape at the next. r²SCAN+rVV10 also tried HSE06's lowest. rev-vdW-DF2 relaxed only r²SCAN+rVV10's lowest, or failing that HSE06's. Each of these three functionals has its own lattice, which is strained and held. Forces were brought under 0.025 eV/Å. The charges from −2 to +2 were tried. The screened hybrid is a single point on HSE06's structure. It is r²SCAN with a share of exact exchange that follows the sheet's calculated screening, from 5% at short range to 100% at long range. Spin–orbit coupling is only in the values that name it, which are single points with any moment along the normal. Each listed charge's lowest state in the main cell was tested by our DFT code's search for lower electronic states. A charged cell is corrected to a lone defect by our own form of the dielectric-slab correction (after Komsa and others, Phys. Rev. X 4, 031044), with r²SCAN+rVV10's static polarisabilities and the far atoms' potentials.", "lab_check_and_known_error": "This kind missed its lab check for levels, sites and ionisation energies, and passed it for the type of doping. The levels were measured by tunnelling in Mo and W dichalcogenides on substrates, while these sheets are free, and are themselves uncertain by 0.1 to 0.35 eV. With spin–orbit shifts added, HSE06's one-electron levels missed 21 measured depths by 0.30 eV on average (14% of the gap, against a mark of 10%), mostly by being shallower, and ordered 87% of clearly different pairs rightly. Its charge transition levels missed 12 by 0.29 eV (15%), the screened hybrid's by 0.27 (14%), and both ordered only 55% rightly. HSE06 had the measured type of doping in 24 of 26 cases, and the site, shape or spin in 10 of 14, some of them measured on thicker crystals, and two hosts' ionisation energies missed by 3% on average. Before doubtful measurements were set aside those were 25 of 29, 10 of 15 and, for three hosts, 6%. No formation energy was checked against a measurement. In r²SCAN+rVV10, and mostly in Mo and W dichalcogenides, a cell about twice as large moved formation energies and levels by 0.02 eV on average (under 1% of the mean energy or gap), though a shallow carrier's can move by 0.2. In that functional VASP repeated 49 formation energies to 0.02 eV on average (0.7% of their mean size), and 99 levels to under 0.01 eV (0.3% of the gap). In 59 cases from across this kind, a search with three times the starts found an HSE06 state that was over 0.1 eV lower (4% of a typical gap) at 10 of 195 charges, by up to 0.85 eV, though at none in a Mo or W dichalcogenide.", "definitions": "A defect counts as named while its guests stay near their sites and no other atom leaves its own by most of a bond. Other defects of the same atoms, such as swaps, weren't searched in full. Charge transition levels are thermodynamic, between the lowest shapes and spins found at each charge, and include the weakly screened energy of charging a sheet in vacuum. Of the band gaps, only the screened hybrid's and G₀W₀'s have that energy too, so a level just beyond another method's edge (a negative depth) can be inside a free sheet's gap. The screened hybrid's depths can be a few tenths of an eV too large, as its gap is mostly wider than G₀W₀'s and lacks spin–orbit coupling. A substrate or a dielectric would narrow the gap, and make donors and acceptors shallower. A carrier spreads over the cell if its mean weight on the outer half of the atoms is over 60% of that on all. A charge that is only such a carrier isn't counted, and a method that doesn't hold a charge has no value for its levels. A defect that is positive at mid-gap acts as a donor, and one that is negative as an acceptor, while a neutral one may still be a deep trap. There two charges are given where a level lies within 0.1 eV, and a neutral defect's spread carrier counts as given up. The screening length is 2π times the in-plane polarisability. One-electron levels are Kohn–Sham eigenvalues above that method's valence band, aligned by the far atoms with no charge correction. They're among the ten bands on either side of the last filled one, less those that spread over the cell. Without spin or spin–orbit coupling each holds two electrons. HSE06's solid reservoirs have r²SCAN+rVV10's cells, which are scaled to its own minimum unless they hold layers, chains or molecules. In a limit that is rich in one of the host's elements, the monolayer sets the other's, and no further compound is considered. A method in which the monolayer is unstable against its elements has no such limits. Heights count from the bent sheet, and nearest atoms are in Å from the defect's middle, with z along the normal. Moments are Hirshfeld's. A small v is a vacancy.", "notes": ["Hf_Mo(0) has opposed moments in HSE06, which favours them, so it may be a broken-symmetry stand-in for the true spin state. Its largest moment is 0.3 μB there, and 0.0 in r²SCAN+rVV10.", "At the charge +2, r²SCAN+rVV10 didn't hold a further hole at the defect.", "At the charge +1, r²SCAN+rVV10 didn't hold a further hole at the defect."], "host_values": {"lattice_constants_Å": {"HSE06": [3.276], "r²SCAN+rVV10": [3.299], "rev-vdW-DF2": [3.297]}, "bonds_in_HSE06_Å": {"Mo–S": [2.42]}, "band_gap_eV": {"HSE06": 1.29, "screened hybrid": 1.76, "r²SCAN+rVV10": 0.88, "rev-vdW-DF2": 0.9, "r²SCAN+rVV10 with spin–orbit coupling": 0.88}, "valence_band_from_the_vacuum_eV": {"HSE06": -6.16, "screened hybrid": -6.36, "r²SCAN+rVV10": -5.9, "rev-vdW-DF2": -5.94, "r²SCAN+rVV10 with spin–orbit coupling": -5.9}, "static_screening_length_in_r²SCAN+rVV10_Å": 46.4, "formation_energy_eV_per_formula_unit": {"HSE06": -2.77, "r²SCAN+rVV10": -2.63, "rev-vdW-DF2": -2.54}}, "formation_energy_when_neutral_eV": {"from hcp Hf and bcc Mo": {"HSE06": -1.29, "r²SCAN+rVV10": -1.58, "rev-vdW-DF2": -1.29}, "on the two limits": "They are lower bounds, since a guest's own compounds with the host's elements may form first, which can raise them by several eV.", "Mo-rich, with Hf from hcp Hf": {"HSE06": -1.29, "r²SCAN+rVV10": -1.58, "rev-vdW-DF2": -1.29}, "S-rich, with Hf from hcp Hf": {"HSE06": -4.07, "r²SCAN+rVV10": -4.21, "rev-vdW-DF2": -3.83}}, "charge_with_the_Fermi_level_at_mid_gap": {"HSE06": "0 or -1", "screened hybrid": "0 or -1", "r²SCAN+rVV10": "0 or -1", "rev-vdW-DF2": "0 or -1"}, "charges_stable_within_the_gap": {"HSE06": [0, -1], "screened hybrid": [0, -1]}, "charge_transition_levels": [{"transition": "(0/-1)", "from_the_vacuum_eV": {"HSE06": -5.52, "screened hybrid": -5.49, "r²SCAN+rVV10": -5.4, "rev-vdW-DF2": -5.42, "r²SCAN+rVV10 with spin–orbit coupling": -5.4}, "above_the_valence_band_eV": {"HSE06": 0.64, "screened hybrid": 0.87, "r²SCAN+rVV10": 0.5, "rev-vdW-DF2": 0.52, "r²SCAN+rVV10 with spin–orbit coupling": 0.5}, "below_the_conduction_band_eV": {"HSE06": 0.65, "screened hybrid": 0.88, "r²SCAN+rVV10": 0.38, "rev-vdW-DF2": 0.38, "r²SCAN+rVV10 with spin–orbit coupling": 0.37}}, {"transition": "(-1/-2)", "from_the_vacuum_eV": {"HSE06": -4.59, "screened hybrid": -4.55, "r²SCAN+rVV10": -4.51, "rev-vdW-DF2": -4.55, "r²SCAN+rVV10 with spin–orbit coupling": -4.51}, "above_the_valence_band_eV": {"HSE06": 1.56, "screened hybrid": 1.81, "r²SCAN+rVV10": 1.39, "rev-vdW-DF2": 1.39, "r²SCAN+rVV10 with spin–orbit coupling": 1.39}, "below_the_conduction_band_eV": {"HSE06": -0.28, "screened hybrid": -0.05, "r²SCAN+rVV10": -0.51, "rev-vdW-DF2": -0.49, "r²SCAN+rVV10 with spin–orbit coupling": -0.52}}], "agreement_of_the_methods": "HSE06, r²SCAN+rVV10 and rev-vdW-DF2 agree on the sign of the formation energy from the elements, and span 0.29 eV, or 18% of the largest. HSE06, screened hybrid, r²SCAN+rVV10 and rev-vdW-DF2 agree on its charge at mid-gap, though a level lies close to there. From the vacuum, the 4 functionals' (0/-1) levels span 0.12 eV, or 9% of HSE06's gap. From the vacuum, the 4 functionals' (-1/-2) levels span 0.08 eV, or 6% of HSE06's gap.", "states": [{"charge": 0, "method": "HSE06", "net_spin_μB": 0, "structure": "One Hf lies on a site of Mo, with 6 S at 2.54 Å and 6 Mo at 3.34 (×2) and 3.38 (×4) Å.", "largest_moments_μB": ["Mo -0.35", "Mo 0.35", "Mo -0.22", "Mo 0.22", "Mo 0.14", "Mo -0.14"], "Bader_charges_e": ["Hf +2.06"], "one_electron_levels_in_the_gap_eV": {"HSE06": ["0.54: up, empty, 58% on Mo, 34% on S, 8% on Hf", "0.54: down, empty, 58% on Mo, 34% on S, 8% on Hf"], "r²SCAN+rVV10 with spin–orbit coupling": ["0.19 (×2): empty"]}, "nearest_atoms": ["Hf 0.00 0.00 0.00", "S 1.78 -1.03 1.51", "S 1.78 -1.03 -1.52", "S 0.01 2.04 1.52", "S 0.01 2.04 -1.52", "S -1.76 -1.03 1.52", "S -1.76 -1.03 -1.52", "Mo -1.65 2.91 0.00", "Mo -3.34 -0.03 0.00", "Mo 1.66 2.93 0.00", "Mo -1.71 -2.90 0.00", "Mo 1.73 -2.90 0.00", "Mo 3.38 -0.04 0.00"], "next_states_found": [{"higher_by_eV": {"HSE06": 0.16}, "net_spin_μB": 2, "structure": "One Hf lies on a site of Mo, with 6 S at 2.54 Å and 6 Mo at 3.32 (×2), 3.37 (×2) and 3.41 (×2) Å."}]}, {"charge": -1, "method": "HSE06", "net_spin_μB": 1, "structure": "One Hf lies on a site of Mo, with 6 S at 2.54 Å and 6 Mo at 3.35 Å.", "largest_moments_μB": ["Mo 0.15", "Mo 0.15", "Mo 0.14", "Mo 0.14", "Mo 0.13", "Mo 0.13", "Hf 0.07"], "Bader_charges_e": ["Hf +2.05"], "one_electron_levels_in_the_gap_eV": {"HSE06": ["0.15: up, filled, 58% on Mo, 36% on S, 6% on Hf", "0.70: down, empty, 57% on Mo, 35% on S, 7% on Hf"], "r²SCAN+rVV10 with spin–orbit coupling": ["0.15: filled", "0.38: empty"]}, "charge_correction_eV": 0.7, "nearest_atoms": ["Hf 0.00 0.00 0.00", "S 1.76 -1.01 1.53", "S 1.76 -1.01 -1.53", "S 0.00 2.03 1.53", "S 0.00 2.03 -1.53", "S -1.76 -1.01 1.53", "S -1.76 -1.02 -1.53", "Mo 1.69 -2.89 0.00", "Mo 3.35 -0.02 0.00", "Mo 1.66 2.92 0.00", "Mo -1.70 -2.89 0.00", "Mo -1.66 2.92 0.00", "Mo -3.36 -0.02 0.00"]}, {"charge": -2, "method": "HSE06", "net_spin_μB": 0, "structure": "One Hf lies on a site of Mo, with 6 S at 2.53 Å and 6 Mo at 3.35 Å.", "Bader_charges_e": ["Hf +2.04"], "one_electron_levels_in_the_gap_eV": {"HSE06": ["0.40: filled, 57% on Mo, 36% on S, 7% on Hf"], "r²SCAN+rVV10 with spin–orbit coupling": ["0.37 (×2): filled"]}, "charge_correction_eV": 2.82, "nearest_atoms": ["Hf 0.00 0.00 0.00", "S 0.00 2.01 -1.54", "S 1.74 -1.01 1.54", "S 0.00 2.01 1.54", "S 1.74 -1.01 -1.54", "S -1.75 -1.01 1.54", "S -1.74 -1.01 -1.54", "Mo 1.67 2.90 0.00", "Mo -1.67 2.90 0.00", "Mo 1.68 -2.90 0.00", "Mo 3.35 -0.01 0.00", "Mo -3.35 -0.01 0.00", "Mo -1.68 -2.90 0.00"]}], "run_times": ["r²SCAN+rVV10 single point in our DFT code (48 atoms): 20 s on 4 vCPUs (AMD EPYC).", "r²SCAN+rVV10 rough relaxations of the search, up to eight in turn, in our DFT code, 14 runs (48 atoms): 53 to 1,100 s each on 4 vCPUs (AMD EPYC 9755).", "relaxations with a learned potential, and not DFT (48 atoms): 4 s on one shared H100.", "r²SCAN+rVV10 single point in our DFT code, 5 runs (108 atoms): 23 to 126 s each on 16 vCPUs (AMD EPYC, AMD EPYC 9755).", "r²SCAN+rVV10 relaxation in our DFT code, 6 runs (108 atoms): 70 to 189 s each on 16 vCPUs (AMD EPYC 9755).", "HSE06 single point in our DFT code (108 atoms): 11 s on one H200.", "HSE06 relaxation in our DFT code, 5 runs (108 atoms): 12 to 55 s each on one H100.", "HSE06 search for a lower electronic state in our DFT code, 3 runs (108 atoms): 36 to 64 s each on one H100.", "r²SCAN+rVV10 search for a lower electronic state in our DFT code, 3 runs (108 atoms): 332 to 594 s each on 16 vCPUs (AMD EPYC 9755, Intel Xeon 6975P-C).", "screened hybrid single point in our DFT code (108 atoms): 22 s on one H200.", "screened hybrid single point with a search for a lower electronic state in our DFT code, 3 runs (108 atoms): 34 to 165 s each on one H100.", "rev-vdW-DF2 single point in our DFT code (108 atoms): 31 s on 16 vCPUs (AMD EPYC).", "rev-vdW-DF2 relaxation with a search for a lower electronic state in our DFT code, 3 runs (108 atoms): 71 to 194 s each on 16 vCPUs (AMD EPYC 9755).", "r²SCAN+rVV10 spin–orbit single point in our DFT code (108 atoms): 16 s on one H200.", "r²SCAN+rVV10 spin–orbit single point with a search for a lower electronic state in our DFT code, 3 runs (108 atoms): 16 to 32 s each on one H100."]}